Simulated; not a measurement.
{"film": "amorphous InGaZnO₄", "defect": "none", "method": "Plane-wave PAW DFT in VASP 6.6.1, with the potentials In_d, Ga_d_GW, Zn, O and H, at 450 eV, in a periodic amorphous cell of about 72 metal atoms, made self-consistent at the one k-point (¼, ¼, ¼). Each run begins with a rough one in PBEsol, which in a charged cell gives a BRMIX warning, as it starts from neutral atoms. Every run is a single point at a structure that r²SCAN relaxed in our DFT code, in a cell that a learned potential had quenched. The O K edge is the absorption of X-rays by one O's 1s electron, in the dipole approximation, as the mean of three polarisations. The cell is made self-consistent, without spin, with a whole 1s electron or half of one taken from that O and from the cell, in the meta-GGA r²SCAN or LAK. With that density held, the empty levels are found at four special k-points. A line's energy is its level, plus the cost in total energy of the whole hole in the same functional, plus one constant for each method, which puts crystalline ZnO's highest peak at 537.6 eV, the median of seven published spectra, which span 1.1 eV. Lines are Gaussians, 1 eV wide at half height, and there are no vibrations or excitations of a second electron. Everything is for 528 to 548 eV. The edge is where the cross-section first reaches 0.25 Mb, the mean energy is weighted by it, and a peak is a maximum that stands out by 3% of the highest. An initial-state shift is the depth of r²SCAN's 1s level with no hole, less the mean in the perfect cell. The O were drawn at random. In, Ga and Zn count as bonded to O within 2.65, 2.35 and 2.5 Å, and to H within 2.45, 2.2 and 2.25, and H to O within 1.3.", "film's_making": "The film is modelled by 8 cubic, periodic and stoichiometric cells of 168 atoms, with no surface and no hydrogen of their own. A learned potential cooled each from a melt, at 10 K/ps from 1,900 to 700 K, at no pressure. r²SCAN relaxed the cells to zero pressure, though a cube keeps a shear stress of about 1 GPa, and aged them: it put a vacancy (neutral, and +2) or a proton at each O, or a hydride beside each metal atom, relaxed, undid that and relaxed again, and kept any form that was over 0.04 eV lower with no O–O or metal–metal bond. A wider search can still find lower ones. A sputtered or ALD film isn't made so, and its structure may differ.", "known_errors": "At three sites in r²SCAN with a whole hole, a 3×3×3 mesh in place of the four k-points changed the cross-section by 1% on average, and moved the edge and peaks by at most 0.1 eV, though a faint peak can come or go. No larger cell was tried, and no second code has repeated a spectrum.", "lab_check": "Six measured peaks of crystalline β-Ga₂O₃, In₂O₃ and Mg(OH)₂ were compared with our nearest ones. On the scale that we had fixed beforehand, from the highest peaks of ZnO and MgO, r²SCAN's with a whole hole were 1.0 eV off on average, or 30% of the peaks' spacing, which misses our bar of 15%. That matched different peaks of MgO, so after seeing the spectra we set the scale here on ZnO alone. On it the miss is 0.5 eV (15%) with a whole hole in either functional, which is no fresh test. Half a hole does as well on the oxides, but gives no separate first peak in the hydroxide. The heights weren't checked, and we found no measured spectrum of a film like these or of a defect.", "series": "O K edges: perfect cells of amorphous InGaZnO₄", "cell": {"name": "cell 7", "atoms": "In24 Ga24 Zn24 O96", "side_Å": 12.85, "film's_density_g/cm³": 5.84}, "atoms": [{"O": "atom 141", "neighbours_(and_how_many_O_each_metal_has)": "Ga at 1.84 Å (5 O), Ga at 1.85 Å (4 O), Zn at 1.91 Å (4 O)", "initial-state_shift_in_r²SCAN_eV": 0.47, "cross-section_in_Mb_at_every_0.5_eV_from_528_eV": {"r²SCAN, whole hole": "0.00 0.00 0.00 0.00 0.00 0.00 0.00 0.01 0.03 0.08 0.21 0.38 0.54 0.74 1.03 1.31 1.35 1.28 1.13 1.06 1.19 1.09 0.73 0.52 0.45 0.41 0.39 0.36 0.31 0.26 0.24 0.25 0.29 0.32 0.32 0.32 0.33 0.35 0.37 0.37 0.37"}, "peaks_in_eV_(and_Mb)": {"r²SCAN, whole hole": "535.8 (1.36), 538.1 (1.21)", "r²SCAN, half a hole": "536.3 (1.24), 538.1 (1.67)", "LAK, whole hole": "535.8 (1.38), 538.2 (1.15)"}, "edge_eV": {"r²SCAN, whole hole": 533.13, "r²SCAN, half a hole": 533.19, "LAK, whole hole": 533.11}, "mean_energy_eV": {"r²SCAN, whole hole": 538.74, "r²SCAN, half a hole": 539.18, "LAK, whole hole": 538.72}}, {"O": "atom 84", "neighbours_(and_how_many_O_each_metal_has)": "Ga at 1.86 Å (4 O), Ga at 1.87 Å (4 O), Ga at 2.05 Å (5 O), Zn at 2.17 Å (4 O)", "initial-state_shift_in_r²SCAN_eV": 0.61, "cross-section_in_Mb_at_every_0.5_eV_from_528_eV": {"r²SCAN, whole hole": "0.00 0.00 0.00 0.00 0.00 0.00 0.00 0.01 0.04 0.11 0.22 0.39 0.63 0.88 1.11 1.22 1.19 1.09 0.97 0.90 0.92 0.88 0.83 0.83 0.81 0.75 0.58 0.42 0.37 0.37 0.35 0.35 0.33 0.30 0.29 0.30 0.31 0.30 0.30 0.30 0.30"}, "peaks_in_eV_(and_Mb)": {"r²SCAN, whole hole": "535.6 (1.23)", "r²SCAN, half a hole": "536.2 (1.20), 539.1 (1.13)", "LAK, whole hole": "535.4 (1.15)"}, "edge_eV": {"r²SCAN, whole hole": 533.11, "r²SCAN, half a hole": 533.16, "LAK, whole hole": 533.07}, "mean_energy_eV": {"r²SCAN, whole hole": 538.81, "r²SCAN, half a hole": 539.28, "LAK, whole hole": 538.81}}, {"O": "atom 136", "neighbours_(and_how_many_O_each_metal_has)": "Ga at 1.83 Å (4 O), Ga at 1.87 Å (4 O), In at 2.17 Å (6 O)", "initial-state_shift_in_r²SCAN_eV": -0.11, "cross-section_in_Mb_at_every_0.5_eV_from_528_eV": {"r²SCAN, whole hole": "0.00 0.00 0.00 0.00 0.00 0.00 0.02 0.05 0.13 0.29 0.50 0.67 0.79 0.89 0.93 0.92 0.93 0.90 0.90 0.92 0.87 0.76 0.70 0.64 0.57 0.51 0.48 0.51 0.48 0.45 0.45 0.42 0.38 0.36 0.38 0.40 0.37 0.31 0.29 0.32 0.35"}, "peaks_in_eV_(and_Mb)": {"r²SCAN, whole hole": "534.9 (0.93), 545.5 (0.40)", "r²SCAN, half a hole": "537.8 (1.12)", "LAK, whole hole": "534.9 (0.93), 541.6 (0.49), 545.5 (0.39)"}, "edge_eV": {"r²SCAN, whole hole": 532.39, "r²SCAN, half a hole": 532.29, "LAK, whole hole": 532.34}, "mean_energy_eV": {"r²SCAN, whole hole": 538.81, "r²SCAN, half a hole": 539.24, "LAK, whole hole": 538.78}}, {"O": "atom 125", "neighbours_(and_how_many_O_each_metal_has)": "Ga at 1.88 Å (5 O), Zn at 1.93 Å (5 O), In at 2.13 Å (6 O)", "initial-state_shift_in_r²SCAN_eV": -0.89, "cross-section_in_Mb_at_every_0.5_eV_from_528_eV": {"r²SCAN, whole hole": "0.00 0.00 0.00 0.00 0.01 0.02 0.07 0.19 0.37 0.53 0.73 0.90 0.85 0.76 0.76 0.73 0.65 0.66 0.66 0.64 0.65 0.67 0.62 0.57 0.62 0.70 0.69 0.62 0.56 0.50 0.45 0.43 0.40 0.38 0.35 0.33 0.34 0.37 0.41 0.42 0.39"}, "peaks_in_eV_(and_Mb)": {"r²SCAN, whole hole": "533.6 (0.91), 538.4 (0.67), 540.7 (0.71), 547.3 (0.42)", "r²SCAN, half a hole": "534.9 (0.90), 538.2 (0.84), 541.2 (0.83), 547.0 (0.48)", "LAK, whole hole": "533.6 (0.88), 535.2 (0.77), 540.8 (0.68), 547.3 (0.42)"}, "edge_eV": {"r²SCAN, whole hole": 531.68, "r²SCAN, half a hole": 531.5, "LAK, whole hole": 531.65}, "mean_energy_eV": {"r²SCAN, whole hole": 538.82, "r²SCAN, half a hole": 539.1, "LAK, whole hole": 538.81}}, {"O": "atom 140", "neighbours_(and_how_many_O_each_metal_has)": "Ga at 1.82 Å (4 O), In at 2.10 Å (4 O), In at 2.11 Å (6 O)", "initial-state_shift_in_r²SCAN_eV": -0.34, "cross-section_in_Mb_at_every_0.5_eV_from_528_eV": {"r²SCAN, whole hole": "0.00 0.00 0.00 0.00 0.00 0.01 0.04 0.10 0.23 0.47 0.76 0.91 0.88 0.74 0.72 0.80 0.93 0.98 0.93 0.84 0.75 0.69 0.65 0.58 0.50 0.44 0.40 0.40 0.40 0.40 0.36 0.30 0.29 0.30 0.31 0.33 0.32 0.30 0.29 0.31 0.35"}, "peaks_in_eV_(and_Mb)": {"r²SCAN, whole hole": "533.7 (0.92), 536.4 (0.99), 545.7 (0.33)", "r²SCAN, half a hole": "533.9 (0.79), 537.1 (1.17), 538.8 (0.94), 545.5 (0.39)", "LAK, whole hole": "533.6 (0.90), 536.2 (0.96), 545.7 (0.32)"}, "edge_eV": {"r²SCAN, whole hole": 532.06, "r²SCAN, half a hole": 532.01, "LAK, whole hole": 532.04}, "mean_energy_eV": {"r²SCAN, whole hole": 538.36, "r²SCAN, half a hole": 538.7, "LAK, whole hole": 538.3}}, {"O": "atom 164", "neighbours_(and_how_many_O_each_metal_has)": "Zn at 1.94 Å (4 O), In at 2.14 Å (5 O), In at 2.14 Å (5 O), In at 2.34 Å (7 O)", "initial-state_shift_in_r²SCAN_eV": -0.04, "cross-section_in_Mb_at_every_0.5_eV_from_528_eV": {"r²SCAN, whole hole": "0.00 0.00 0.00 0.00 0.00 0.02 0.07 0.19 0.40 0.62 0.80 0.91 0.90 0.79 0.75 0.72 0.62 0.60 0.66 0.66 0.67 0.78 0.84 0.79 0.68 0.62 0.60 0.58 0.54 0.46 0.39 0.32 0.28 0.26 0.25 0.24 0.23 0.25 0.26 0.26 0.26"}, "peaks_in_eV_(and_Mb)": {"r²SCAN, whole hole": "533.7 (0.92), 539.0 (0.84)", "r²SCAN, half a hole": "533.6 (0.98), 538.9 (1.00)", "LAK, whole hole": "533.8 (0.88), 537.2 (0.66), 539.0 (0.81)"}, "edge_eV": {"r²SCAN, whole hole": 531.66, "r²SCAN, half a hole": 531.53, "LAK, whole hole": 531.58}, "mean_energy_eV": {"r²SCAN, whole hole": 538.26, "r²SCAN, half a hole": 538.5, "LAK, whole hole": 538.23}}, {"O": "atom 98", "neighbours_(and_how_many_O_each_metal_has)": "Zn at 1.95 Å (6 O), Ga at 1.95 Å (6 O), Zn at 2.00 Å (5 O), In at 2.17 Å (7 O)", "initial-state_shift_in_r²SCAN_eV": -0.78, "cross-section_in_Mb_at_every_0.5_eV_from_528_eV": {"r²SCAN, whole hole": "0.00 0.00 0.00 0.00 0.01 0.02 0.05 0.10 0.18 0.33 0.45 0.67 0.90 0.89 0.71 0.59 0.53 0.49 0.56 0.68 0.73 0.82 0.98 1.03 1.01 1.02 1.01 0.95 0.78 0.60 0.48 0.38 0.33 0.30 0.28 0.30 0.34 0.34 0.29 0.26 0.25"}, "peaks_in_eV_(and_Mb)": {"r²SCAN, whole hole": "534.2 (0.93), 539.4 (1.03), 546.2 (0.35)", "r²SCAN, half a hole": "534.1 (0.87), 541.1 (1.27), 545.8 (0.45)", "LAK, whole hole": "534.1 (0.92), 539.5 (1.00), 546.1 (0.34)"}, "edge_eV": {"r²SCAN, whole hole": 532.24, "r²SCAN, half a hole": 532.11, "LAK, whole hole": 532.22}, "mean_energy_eV": {"r²SCAN, whole hole": 539.12, "r²SCAN, half a hole": 539.53, "LAK, whole hole": 539.13}}, {"O": "atom 112", "neighbours_(and_how_many_O_each_metal_has)": "Ga at 1.88 Å (5 O), Zn at 2.08 Å (4 O), In at 2.12 Å (5 O), Zn at 2.44 Å (5 O)", "initial-state_shift_in_r²SCAN_eV": -0.17, "cross-section_in_Mb_at_every_0.5_eV_from_528_eV": {"r²SCAN, whole hole": "0.00 0.00 0.00 0.00 0.00 0.02 0.06 0.16 0.33 0.53 0.71 0.89 1.09 1.08 0.94 0.86 0.70 0.57 0.65 0.77 0.81 0.79 0.74 0.64 0.59 0.57 0.51 0.42 0.34 0.30 0.30 0.30 0.29 0.30 0.31 0.31 0.33 0.35 0.39 0.44 0.44"}, "peaks_in_eV_(and_Mb)": {"r²SCAN, whole hole": "534.2 (1.12), 538.0 (0.81)", "r²SCAN, half a hole": "535.1 (1.17), 538.7 (0.95)", "LAK, whole hole": "534.2 (1.08), 537.9 (0.77)"}, "edge_eV": {"r²SCAN, whole hole": 531.79, "r²SCAN, half a hole": 531.66, "LAK, whole hole": 531.73}, "mean_energy_eV": {"r²SCAN, whole hole": 538.38, "r²SCAN, half a hole": 538.61, "LAK, whole hole": 538.37}}], "mean_spectrum_of_those_atoms": {"cross-section_in_Mb_at_every_0.5_eV_from_528_eV": {"r²SCAN, whole hole": "0.00 0.00 0.00 0.00 0.00 0.01 0.04 0.10 0.21 0.37 0.55 0.71 0.82 0.85 0.87 0.89 0.86 0.82 0.81 0.81 0.83 0.81 0.76 0.70 0.65 0.63 0.58 0.53 0.47 0.42 0.38 0.34 0.32 0.32 0.31 0.31 0.32 0.32 0.32 0.34 0.34", "r²SCAN, half a hole": "0.00 0.00 0.00 0.00 0.01 0.03 0.07 0.14 0.24 0.36 0.50 0.64 0.73 0.79 0.85 0.89 0.89 0.91 0.92 0.95 1.00 1.00 0.96 0.90 0.85 0.81 0.77 0.71 0.63 0.56 0.50 0.45 0.41 0.39 0.38 0.39 0.38 0.37 0.38 0.38 0.38", "LAK, whole hole": "0.00 0.00 0.00 0.00 0.00 0.01 0.04 0.11 0.22 0.38 0.55 0.70 0.81 0.83 0.86 0.88 0.84 0.80 0.78 0.77 0.78 0.77 0.72 0.67 0.63 0.60 0.56 0.52 0.46 0.41 0.37 0.34 0.32 0.31 0.31 0.31 0.32 0.32 0.32 0.33 0.34"}, "peaks_in_eV_(and_Mb)": {"r²SCAN, whole hole": "535.5 (0.89)", "r²SCAN, half a hole": "538.3 (1.01)", "LAK, whole hole": "535.4 (0.88)"}, "edge_eV": {"r²SCAN, whole hole": 532.13, "r²SCAN, half a hole": 532.06, "LAK, whole hole": 532.1}, "mean_energy_eV": {"r²SCAN, whole hole": 538.67, "r²SCAN, half a hole": 539.02, "LAK, whole hole": 538.65}}, "run_times": ["r²SCAN ground state, with core levels and field gradients, in VASP (168 atoms): 541 s on 16 vCPUs (AMD EPYC).", "r²SCAN single point with a core hole, and its absorption at that density, in VASP, 8 runs (168 atoms): 1,420 to 3,109 s each on 16 vCPUs (AMD EPYC, Intel Xeon).", "r²SCAN single point with half a core hole, and its absorption at that density, in VASP, 8 runs (168 atoms): 1,411 to 4,572 s each on 16 vCPUs (AMD EPYC, Intel Xeon).", "LAK single point with a core hole, and its absorption at that density, in VASP, 8 runs (168 atoms): 1,650 to 3,549 s each on 16 vCPUs (AMD EPYC, Intel Xeon).", "LAK ground state, with core levels and field gradients, in VASP (168 atoms): 879 s on 16 vCPUs (AMD EPYC)."]}